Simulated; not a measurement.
{"formula": "Ga2Te2Se", "space_group": "Cc", "property": "Pockels effect", "method": {"name": "r²SCAN perturbation theory for χ⁽²⁾, the Raman tensors and the Born charges, and r²SCAN+rVV10 finite displacements for the vibrations at Γ, in a clamped cell at 0 K and at low optical frequency", "program": "The DFT code, with our own scripts for combining those by Veithen, Gonze and Ghosez's formula", "known_error": "In our tests on three crystals whose gaps in r²SCAN are under 1.5 eV, CdSe's r was 0.9 times the measured one, GaAs's 1.4 times, and CuCl's had the wrong sign."}, "notes": ["r is in Voigt's notation, with x along a, y along b and z normal to both. Symmetry gives the entries that aren't listed, and all change sign in the inverted crystal.", "Each largest value is over all polarisations of the light and directions of the field. The field's sense, which isn't given, is the one that makes r positive, and its parts' signs follow that.", "A field E changes the refractive index n by −n³rE/2.", "The electrons' and the ions' parts are given for the six largest entries only.", "The values leave out spin–orbit coupling.", "The remaining notes are on the crystal's structure and ground state.", "The gap in r²SCAN+rVV10 is typically 20 to 30% too narrow, by our tests.", "With spin–orbit coupling a gap in r²SCAN+rVV10 is usually too narrow, so it needn't be nearer the real one than the gap without."], "values": {"largest_r_pm_per_V": 9.08, "largest_n3r_pm_per_V": 221, "largest_n3r_over_the_permittivity_along_the_field_pm_per_V": 16.9, "of_the_largest_r": {"light_polarised": "at θ = 4° from z and φ = 0° from x", "field": "at θ = 6° from z and φ = 180° from x", "electrons_part_pm_per_V": 6.14, "ions_part_pm_per_V": 2.94, "clamped_permittivity_along_the_field": 13.6, "vibrations_that_give_most": [{"frequency_cm-1": 41, "part_pm_per_V": 1.82, "kinetic_energy": "39% on Te, 34% on Se and 27% on Ga"}, {"frequency_cm-1": 57, "part_pm_per_V": 1.33, "kinetic_energy": "59% on Se, 23% on Te and 18% on Ga"}, {"frequency_cm-1": 127, "part_pm_per_V": 0.85, "kinetic_energy": "41% on Te, 40% on Se and 20% on Ga"}]}, "of_the_largest_n3r_over_the_permittivity": {"light_polarised": "at θ = 1° from z and φ = 180° from x", "field": "at θ = 15° from z and φ = 0° from x", "refractive_index": 2.905, "r_pm_per_V": 8.54, "electrons_part_pm_per_V": 5.95, "ions_part_pm_per_V": 2.58, "clamped_permittivity_along_the_field": 12.4, "vibrations_that_give_most": [{"frequency_cm-1": 41, "part_pm_per_V": 1.57, "kinetic_energy": "39% on Te, 34% on Se and 27% on Ga"}, {"frequency_cm-1": 57, "part_pm_per_V": 1.02, "kinetic_energy": "59% on Se, 23% on Te and 18% on Ga"}]}, "r_pm_per_V": {"r33": 9.01, "r13": -3.31, "r11": 2.08, "r51": -1.81, "r23": -1.68, "r42": -1.01, "r21": 0.84, "r31": -0.68, "r53": 0.61, "r62": 0.58}, "electrons_parts_pm_per_V": {"r33": 6.15, "r13": -1.52, "r11": 0.96, "r51": -1.4, "r23": -1.05, "r42": -1.01}, "ions_parts_pm_per_V": {"r33": 2.86, "r13": -1.8, "r11": 1.11, "r51": -0.41, "r23": -0.63, "r42": 0.0}, "refractive_indices_for_light_polarised": {"at θ = 68° from z and φ = 0° from x": 2.793, "along b": 2.866, "at θ = 22° from z and φ = 180° from x": 2.922}}, "structure": {"cell": {"a": 12.297, "b": 7.06, "c": 7.907, "beta": 120.76}, "sites": [["Ga", "4a", 0, 0.057, 0], ["Ga", "4a", 0.1551, 0.3948, 0.4973], ["Te", "4a", 0.0133, 0.4159, 0.1093], ["Te", "4a", 0.3562, 0.3877, 0.1137], ["Se", "4a", 0.1992, 0.0888, 0.6331]], "relaxed_in": "r²SCAN+rVV10", "starting_structure": "a calculated one from the Open Quantum Materials Database"}, "ground_state": {"method": "r²SCAN+rVV10", "program": "dft", "energy_above_hull_meV_per_atom": 15, "magnetic_order": "none"}, "notes_on_the_results": {"notes": ["The electrons' response keeps r²SCAN's own gap, which is about 1.5 eV on its k-mesh, though a mesh can miss the band edges. The cell is clamped, as above its acoustic resonances, so the part that a piezoelectric strain adds is left out.", "The product n³r is largest for about the same light and field as r."]}, "run_times": {"this_property": ["r²SCAN DFPT Raman tensors and χ⁽²⁾ with their ground state (10 atoms, 48 k-points, 6×6×6 k-mesh for the density and further k-points of its own for the field's response): 40 min on 16 vCPUs (Intel Xeon).", "r²SCAN+rVV10 finite-difference Γ-point phonons with their ground state (10 atoms, 100 k-points): 4.3 min on 16 vCPUs (Intel Xeon).", "r²SCAN DFPT permittivity and Born charges with their ground state (10 atoms, 100 k-points, further k-points of its own for the field's response): 96 s on 16 vCPUs (AMD EPYC).", "Together these used 12 vCPU-hours."]}}